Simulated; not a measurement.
{"formula": "Ni14GaAs", "space_group": "P4/mmm", "property": "Bader charges", "method": {"name": "r²SCAN, with Bader's analysis of the density", "program": "our DFT code", "known_error": "In our tests on over 100 crystals, our DFT code's and VASP's mean charges of an element differed by 0.01 e in the median, and by about 0.3 e at most, in perchlorates, where our DFT code's match a calculation with all the electrons."}, "notes": ["Sites are numbered by element in the order of the structure's list, and are given only where an element's atoms differ by 0.05 e or more.", "A Bader charge is not an oxidation state: in a salt it's usually smaller, and in an alloy it also counts how the atoms share the space.", "Our own script averages the atoms' charges, and gives any maximum of the density on a bond between two like atoms of a non-metal or metalloid to those atoms.", "Electrons between the atoms, as in an electride, count as an atom's unless the density has a maximum there.", "The remaining notes are on the crystal's structure and ground state.", "r²SCAN can give a metal moments that are too large, or that the real one lacks, and can choose the wrong order."], "caution": "The crystal's structure or ground state is in some doubt; see the notes after the results.", "structure": {"cell": {"a": 4.978, "c": 7.002}, "sites": [["Ni", "1a", 0, 0, 0], ["Ni", "1c", 0.5, 0.5, 0], ["Ni", "2e", 0, 0.5, 0.5], ["Ni", "2f", 0, 0.5, 0], ["Ni", "8r", 0.2501, 0.2501, 0.2445], ["Ga", "1b", 0, 0, 0.5], ["As", "1d", 0.5, 0.5, 0.5]], "relaxed_in": "r²SCAN", "starting_structure": "a calculated one from the Alexandria database"}, "values": {"mean_charges_e": {"Ni": -0.02, "Ga": 0.42, "As": -0.18}, "charges_of_unlike_sites_e": {"Ni1": 0.04, "Ni2": 0.04, "Ni3": -0.06, "Ni4": 0.01, "Ni5": -0.03}, "mean_basin_volumes_Å3": {"Ni": 10.6, "Ga": 11.0, "As": 13.9}}, "ground_state": {"method": "r²SCAN", "program": "our DFT code", "energy_above_hull_meV_per_atom": 45, "magnetic_order": "ferromagnetic", "kind_of_order_is_decided_in_this_method": false}, "notes_on_the_results": {"notes": ["The remaining notes are on the crystal's structure and ground state.", "The magnetic order is undecided, since the lowest states are too close to rank with confidence."]}, "run_times": {"this_property": ["Our DFT code, r²SCAN single point with Bader charges (16 atoms, 1,200 k-points, spin-polarised): 1.9 min on 16 vCPUs (AMD EPYC)."]}}